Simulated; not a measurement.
{"series": "Loss of OH from Si(OH)3Z as a radical, in the gas", "what_changes": "the ligand Z, which stays", "about": "These values are gathered from the members' own records, and the series may have further members that aren't given here. A pair of members is compared in the methods that have both. The methods disagree on it if two put it in opposite orders, each by more than any stated margin, and it's otherwise too close to tell if one is within that margin. Signs are counted likewise. A percentage is null where the mean size is within the margin. Agreement between methods doesn't show that they're right.", "quantities": [{"quantity": "the reaction's enthalpy at 298 K, in kJ/mol", "methods_and_checks": ["Single points, in Gaussian bases, on PBE0-D3(BJ) structures, with shared vibrational and spin–orbit terms. CCSD(T) is in a triple-zeta basis, with MP2's correction to quadruple zeta. A member may never have been made. The check that follows covers only the members that are marked as within it. On 36 measured main-group bond enthalpies (nearly all to H, halogens or alkyls, and none of them to Ga or In), ωB97M-V is off by a mean of 10 kJ/mol (3.1%), and passes the marks that were set beforehand."], "members": [{"member": "SiMe(OH)3 (Z = Me)", "ωB97M-V": 570.9, "PBE0-D3(BJ)": 542.9, "r²SCAN-D4": 542.7, "ωB97M(2)": 569.8, "CCSD(T)": 569.5}, {"member": "SiF(OH)3 (Z = F)", "ωB97M-V": 577.4, "PBE0-D3(BJ)": 550.4, "r²SCAN-D4": 549.3, "ωB97M(2)": 575.5, "CCSD(T)": 578.0}, {"member": "SiCl(OH)3 (Z = Cl)", "ωB97M-V": 565.9, "PBE0-D3(BJ)": 538.6, "r²SCAN-D4": 537.0, "ωB97M(2)": 565.3, "CCSD(T)": 565.6}, {"member": "Si(NMe2)(OH)3 (Z = NMe2, dimethylamido)", "ωB97M-V": 567.8, "PBE0-D3(BJ)": 538.9, "r²SCAN-D4": 536.5, "ωB97M(2)": 565.7, "CCSD(T)": 565.9}, {"member": "Si(OH)4 (Z = OH, hydroxo)", "ωB97M-V": 577.0, "PBE0-D3(BJ)": 549.4, "r²SCAN-D4": 547.7, "ωB97M(2)": 575.4, "CCSD(T)": 576.9}], "agreement": {"margin": 4.0, "all methods": {"on_each_member's_sign": {"agree": 5, "disagree": 0}, "on_each_pair's_order": {"agree": 6, "disagree": 0, "too_close_to_tell": 4}}, "PBE0-D3(BJ) against ωB97M-V": {"on_each_member's_sign": {"agree": 5, "disagree": 0}, "on_each_pair's_order": {"agree": 7, "disagree": 0, "too_close_to_tell": 3}, "mean_difference": -27.8, "mean_absolute_difference_as_percent_of_the_mean_size": 4.9, "mean_absolute_difference_in_changes_between_members_as_percent_of_their_mean_size": 14.0}, "r²SCAN-D4 against ωB97M-V": {"on_each_member's_sign": {"agree": 5, "disagree": 0}, "on_each_pair's_order": {"agree": 7, "disagree": 0, "too_close_to_tell": 3}, "mean_difference": -29.2, "mean_absolute_difference_as_percent_of_the_mean_size": 5.1, "mean_absolute_difference_in_changes_between_members_as_percent_of_their_mean_size": 23.3}, "ωB97M(2) against ωB97M-V": {"on_each_member's_sign": {"agree": 5, "disagree": 0}, "on_each_pair's_order": {"agree": 7, "disagree": 0, "too_close_to_tell": 3}, "mean_difference": -1.46, "mean_absolute_difference_as_percent_of_the_mean_size": 0.3, "mean_absolute_difference_in_changes_between_members_as_percent_of_their_mean_size": 11.8}, "CCSD(T) against ωB97M-V": {"on_each_member's_sign": {"agree": 5, "disagree": 0}, "on_each_pair's_order": {"agree": 6, "disagree": 0, "too_close_to_tell": 4}, "mean_difference": -0.62, "mean_absolute_difference_as_percent_of_the_mean_size": 0.2, "mean_absolute_difference_in_changes_between_members_as_percent_of_their_mean_size": 19.6}}}, {"quantity": "the length of the bond that breaks, in Å", "methods_and_checks": ["Relaxed in PBE0-D3(BJ), in the DFT code. On 33 measured gas-phase bond lengths, PBE0-D3(BJ) is off by a mean of 0.009 Å (0.5%), and passes the marks that were set beforehand."], "members": [{"member": "SiMe(OH)3 (Z = Me)", "PBE0-D3(BJ)": 1.648}, {"member": "SiF(OH)3 (Z = F)", "PBE0-D3(BJ)": 1.627}, {"member": "SiCl(OH)3 (Z = Cl)", "PBE0-D3(BJ)": 1.62}, {"member": "Si(NMe2)(OH)3 (Z = NMe2, dimethylamido)", "PBE0-D3(BJ)": 1.644}, {"member": "Si(OH)4 (Z = OH, hydroxo)", "PBE0-D3(BJ)": 1.631}]}]}